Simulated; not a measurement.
{"formula": "CePdGa3", "space_group": "Cmcm", "property": "orbital make-up of the electronic states", "method": {"name": "r²SCAN, with Löwdin's projections of the states", "program": "our DFT code", "known_error": "In our tests on 61 crystals, our DFT code and VASP agreed within 0.05 eV on a centre and 1 point on a share nine times in ten, but another choice of orbitals often changes a share by 10 to 60% of itself, and typically moves a centre by 0.1 eV, or by 0.3 for an early metal's d and 0.7 for a metal's p."}, "notes": ["Our DFT code projects the states on free atoms' orbitals, made orthogonal by Löwdin's method, and our own script averages over energy, so counts and shares are approximate.", "A shell's centre is the mean energy of the middle 80% of its filled states, over all its element's atoms, and its marks are the means around their 10% and 90% points. Its count includes its share of the bonds, so a formally empty shell has one too.", "Energies are from the Fermi level, and states are counted down to −12 eV, or −17 for Ce 5d, Ga 4s and Ga 4p. A shell may have gaps between its marks, so its centre is a mean and needn't be a level. Weight in a distant band can pull a mark far out, and the centre too.", "Densities of states are of both spins, and are converged to about 5%, except beside narrow peaks and in dips. Those at the Fermi level are averaged over about 0.1 eV, so beside a steep edge they take in its tail.", "The rest of the states lies in shells that aren't named, such as most elements' outer s, or in no orbital, as between the atoms. Most metals' empty p shells aren't projected on, so their neighbours' counts and shares take in part of that weight.", "The d shell of Ce is wide enough to take in part of the neighbours' states, so its weight in the filled states and at the Fermi level can be too high.", "These states are calculated without spin–orbit coupling, which would split Ce 4f.", "The remaining notes are on the crystal's structure and ground state.", "r²SCAN leaves the 4f electron of trivalent Ce at the Fermi level, which can make an insulator a metal. A partly filled 4f shell has several states in r²SCAN, and a calculation can end in one that is up to 0.1 eV per atom above the lowest.", "r²SCAN can give a metal moments that are too large, or that the real one lacks, and can choose the wrong order."], "structure": {"cell": {"a": 6.401, "b": 10.289, "c": 5.871}, "sites": [["Ce", "4c", 0, 0.2316, 0.25], ["Pd", "4c", 0, 0.9055, 0.25], ["Ga", "4c", 0, 0.6634, 0.25], ["Ga", "8e", 0.2854, 0, 0]], "relaxed_in": "r²SCAN", "starting_structure": "a calculated one from the Materials Project"}, "values": {"filled_shells": {"Ce 5d": {"electrons_per_atom": 2.1, "centre_eV": -2.54, "lower_mark_eV": -6.8, "upper_mark_eV": -0.4}, "Ce 4f": {"electrons_per_atom": 1.2, "centre_eV": -0.4, "lower_mark_eV": -1.5, "upper_mark_eV": -0.2}, "Pd 4d": {"electrons_per_atom": 9.2, "centre_eV": -3.63, "lower_mark_eV": -5.0, "upper_mark_eV": -2.3}, "Ga 4s": {"electrons_per_atom": 1.0, "centre_eV": -6.6, "lower_mark_eV": -9.9, "upper_mark_eV": -2.3}, "Ga 4p": {"electrons_per_atom": 2.1, "centre_eV": -3.27, "lower_mark_eV": -7.9, "upper_mark_eV": -0.8}}, "states_at_the_fermi_level_per_eV_per_atom": 0.44, "mean_states_per_eV_per_atom_in_ranges_from_the_fermi_level": {"−1.5 to 0 eV": 0.57, "−0.3 to 0 eV": 0.61, "0 to 0.3 eV": 0.44, "0 to 1.5 eV": 1.28}, "shares_at_the_fermi_level_percent": {"Ga 4p": 30, "Ce 5d": 26, "Ce 4f": 26, "Pd 4d": 9, "Ga 4s": 5, "the rest": 3}, "states_at_the_fermi_level_per_eV_per_atom_of_its_element": {"Ce 5d": 0.58, "Ce 4f": 0.58, "Pd 4d": 0.21, "Ga 4s": 0.037, "Ga 4p": 0.22}}, "ground_state": {"method": "r²SCAN", "program": "our DFT code", "energy_above_hull_meV_per_atom": 0, "magnetic_order": "antiferromagnetic"}, "notes_on_the_results": {"notes": ["Within 1.5 eV of the Fermi level the density of states, per eV and atom and averaged over about 0.1 eV, is highest (4.20) at the upper end of that range. Within 1.5 eV of the Fermi level it is lowest (0.36) at −0.70 eV."]}, "run_times": {"this_property": ["Our DFT code, r²SCAN single point with density of states (20 atoms, 7×7×7 k-mesh, 12×12×12 k-mesh for the density of states, spin-polarised): 7.0 min on 16 vCPUs (AMD EPYC)."]}}